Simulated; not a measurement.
{"formula": "In2Se3", "space_group": "R-3", "property": "band gap", "method": {"name": "HSE06, without phonons or spin–orbit coupling, but for the values that name the coupling", "program": "dft", "known_error": "In our tests on 27 semiconductors to which it gave under 1 eV, HSE06 missed the measured gap by 0.2 eV on average."}, "notes": ["HSE06's band edges were sought on its k-mesh, at points where the ground state's bands lie at or near their edges, and where its own levels pointed to a narrower gap. So a place that symmetry doesn't fix is usually taken from those bands, and is only rough.", "The change that spin–orbit coupling makes to the gap is from HSE06 made self-consistent with it.", "Coordinates of k are in the reciprocal axes of the conventional cell."], "caution": "The crystal's structure or ground state is in some doubt; see the notes after the results.", "structure": {"cell": {"a": 6.825, "c": 19.372}, "sites": [["In", "3a", 0, 0, 0], ["In", "3b", 0, 0, 0.5], ["In", "6c", 0, 0, 0.1798], ["Se", "18f", 0.0082, 0.3543, 0.7536]], "relaxed_in": "r²SCAN+rVV10", "starting_structure": "a calculated one from the Open Quantum Materials Database"}, "values": {"band_gap_eV": 0.42, "gap_type": "indirect", "valence_top_at": "near k = (0.3, −0.16, 0.08)", "conduction_bottom_at": "Γ", "least_direct_gap_eV": 0.6, "least_direct_gap_at": "Γ", "band_gap_with_spin_orbit_eV": 0.39, "least_direct_gap_with_spin_orbit_eV": 0.46}, "measured": ["Measured on In2Se3 (α): band gap 1.35 eV.", "Measured on In2Se3 (alpha (3R), rhombohedral layered, R3m): band gap 1.25 eV (300 K, scanning tunnelling spectroscopy).", "Measured on In2Se3 (phase not stated): smallest direct gap 1.42 eV (direct)."], "ground_state": {"method": "r²SCAN+rVV10", "program": "dft", "energy_above_hull_meV_per_atom": 42, "band_gap_eV": 0.14, "magnetic_order": "none"}, "notes_on_the_results": {"notes": ["At their nearest, the two edges' k-points lie 0.28 Å⁻¹ apart.", "The remaining notes are on the crystal's structure and ground state.", "The crystal lies 42 meV per atom above another structure of this formula, one built by analogy with a form of In₂S₃, in space group I4_1/amd.", "Another structure of this formula, a measured one (COD 2106380) in space group P6_1, lies 37 meV per atom below the crystal."]}, "run_times": {"this_property": ["HSE06 single point with band energies, 4 runs (10 atoms): from 20 s (50 k-points, bands at 5 k-points) to 25 s (4×4×4 k-mesh, bands at 3 k-points) on 16 vCPUs (AMD EPYC), summing to 92 s.", "r²SCAN+SOC single point with band energies (10 atoms, 4×4×4 k-mesh, with a search for the band edges over many further k-points): 14 s on 16 vCPUs (AMD EPYC).", "HSE06+SOC single point with band energies, 2 runs (10 atoms, 50 k-points): 3.3 min (bands at 3 k-points) and 3.9 min (bands at 2 k-points) on 32 vCPUs (Intel Xeon).", "r²SCAN single point, 2 runs (10 atoms): 8 s (50 k-points) and 18 s (196 k-points) on 4 vCPUs (Intel Xeon).", "r²SCAN single point with band energies (10 atoms, 98 k-points, bands at 91 k-points): 5 s on 16 vCPUs (AMD EPYC).", "r²SCAN single point with band energies, 2 runs (10 atoms, 98 k-points): 15 s (bands at 30 k-points) and 16 s (bands at 33 k-points) on 4 vCPUs (Intel Xeon).", "Together these used 4.4 vCPU-hours."]}}